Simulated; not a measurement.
{"formula": "Sr2Rh3PdSn4", "space_group": "P-4m2", "property": "relaxed structure and formation energy", "method": {"name": "r²SCAN", "program": "dft", "known_error": "On alloys and other crystals with few anions or none in our tests, it missed measured formation enthalpies by 0.05 eV per atom and volumes by 1.5% on average. Its competing phases and elements may have used any of our builds. Put on one zero, their energies agreed within 0.13 meV per atom in nine of ten, but about one magnetic run in fifty ended in another state."}, "notes": ["A learned potential took the relaxation's first steps, and DFT finished it. No distortion of lower symmetry was looked for, except any that an order of spins or orbitals brings, so the crystal may be unstable against one.", "The values with spin–orbit coupling rest on a further run, with no atom moved. All the others leave it out.", "The hull is built from a list of measured and predicted phases of these elements, in the same method. Most of those were relaxed by a learned potential and then loosely by DFT, which in a few left the potential's cell as it was.", "In our tests the cohesive energies of 22 transition metals missed by 0.4 eV per atom on average, and a compound carries its elements' errors in proportion.", "The states at the Fermi level are averaged over about 0.1 eV.", "A label such as Rh1 counts that element's sites, in the structure's order.", "Our list of phases has no other structure of this formula, so none was compared.", "r²SCAN puts grey tin, the reference for Sn, about 0.1 eV per atom too far below white tin, the metal (against the real difference in Mehl et al., arXiv:2010.07168). So a metal's formation energy can be about 0.1 eV too high for each Sn atom, as our fit to measured intermetallics also finds, with a wide scatter. That changes its energy above the hull only where elemental Sn is a competing phase."], "values": {"formation_energy_eV_per_atom": -0.681, "energy_above_hull_meV_per_atom": 15, "cohesive_energy_eV_per_atom": 4.39, "band_gap_eV": 0.0, "states_at_fermi_level_per_eV_per_atom": 0.67, "unenhanced_sommerfeld_coefficient_mJ_per_K2_per_mol_of_atoms": 1.57, "density_g_per_cm3": 7.85, "volume_Å3_per_atom": 22.52, "magnetic_order": "none", "formation_energy_with_spin_orbit_eV_per_atom": -0.678, "band_gap_with_spin_orbit_eV": 0.0, "states_at_fermi_level_with_spin_orbit_per_eV_per_atom": 0.67, "dimensions_of_bonding": 3, "is_polar": false, "nearest_neighbours_Å": {"Rh–Sn": 2.61, "Pd–Sn": 2.65, "Sr–Rh": 3.45}, "neighbours": {"Sr": "6 Rh (2 at 3.45 and 4 at 3.55 Å), 2 Pd at 3.45 Å and 8 Sn (4 at 3.52 and 4 at 3.54 Å) [1 more Sn at 3.83 Å]", "Rh1": "4 Sn at 2.65 Å, 4 Pd at 3.28 Å and 4 Sr at 3.45 Å", "Rh2": "5 Sn (1 at 2.61 and 4 at 2.67 Å) and 4 Sr at 3.55 Å", "Pd": "4 Sn at 2.65 Å, 4 Rh at 3.28 Å and 4 Sr at 3.45 Å", "Sn1 and Sn2": "4 Rh at 2.67 Å, 4 Sn at 3.28 Å and 4 Sr at 3.54 Å", "Sn3": "3 Rh (1 at 2.61 and 2 at 2.65 Å), 2 Pd at 2.65 Å and 4 Sr at 3.52 Å [1 more Sr at 3.83 Å]"}, "lowest_mixture_of_other_formulas": [{"formula": "SrRh2Sn2", "space_group": "P4/nmm", "share_of_atoms": 0.75, "formation_energy_eV_per_atom": -0.679, "structure_is_from": "OQMD"}, {"formula": "SrPd2Sn2", "space_group": "P2_1/m", "share_of_atoms": 0.25, "formation_energy_eV_per_atom": -0.747, "structure_is_from": "OQMD"}], "energy_above_that_mixture_meV_per_atom": 15}, "structure": {"cell": {"a": 4.645, "c": 10.436}, "sites": [["Sr", "2g", 0, 0.5, 0.2439], ["Rh", "1a", 0, 0, 0], ["Rh", "2g", 0, 0.5, 0.6263], ["Pd", "1b", 0.5, 0.5, 0], ["Sn", "1c", 0.5, 0.5, 0.5], ["Sn", "1d", 0, 0, 0.5], ["Sn", "2g", 0, 0.5, 0.8768]], "relaxed_in": "r²SCAN", "before_relaxation": {"source": "a calculated one from the Alexandria database", "space_group": "P-4m2", "cell": {"a": 4.672, "c": 10.547}, "sites": [["Sr", "2g", 0, 0.5, 0.2436], ["Rh", "1a", 0, 0, 0], ["Rh", "2g", 0, 0.5, 0.6261], ["Pd", "1b", 0.5, 0.5, 0], ["Sn", "1c", 0.5, 0.5, 0.5], ["Sn", "1d", 0, 0, 0.5], ["Sn", "2g", 0, 0.5, 0.8755]]}}, "notes_on_the_results": {"notes": ["The formation energy is relative to fcc Sr (ferromagnetic in r²SCAN, unlike the real metal; the moments lower that metal by about 8 meV per Sr atom), fcc Rh, fcc Pd (ferromagnetic in r²SCAN, unlike the real metal; the moments lower that metal by about 10 meV per Pd atom) and grey Sn.", "No lower state came from starting with parallel or opposed spins."]}, "run_times": {"relaxation_and_ground_state": ["The learned potential PET-MAD, first guess at the structure, which DFT may not use (10 atoms): 17 s on 4 vCPUs (AMD EPYC).", "r²SCAN single point, 8 runs: from 15 s (10 atoms, 144 k-points, light settings) to 68 s (20 atoms, 72 k-points, spin-polarised, light settings) on 4 vCPUs (AMD EPYC), summing to 4.7 min.", "r²SCAN single point (20 atoms, 72 k-points, spin-polarised, light settings): 23 s on 16 vCPUs (AMD EPYC).", "r²SCAN relaxation (10 atoms, 192 k-points, 5 steps): 14 s on 16 vCPUs (AMD EPYC).", "r²SCAN single point with band energies (10 atoms, 196 k-points, bands at 121 k-points): 17 s on 16 vCPUs (AMD EPYC).", "r²SCAN single point with density of states (10 atoms, 147 k-points, 1,176-point k-mesh for the density of states): 15 s on 16 vCPUs (AMD EPYC).", "r²SCAN+SOC single point with density of states (10 atoms, 147 k-points, 1,176-point k-mesh for the density of states): 63 s on 16 vCPUs (AMD EPYC).", "Together these used 55 vCPU-minutes."]}}